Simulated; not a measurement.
{"reaction": "WCl2(NH2)4 → WCl2(NH2)3 + NH2", "what": "Loss of NH2 from tetraamidodichlorotungsten as a radical, in the gas", "ligands": {"NH2": "amido"}, "about": "Each species is calculated as one uncharged molecule in vacuum, in its lowest form found, whatever its form in a real solid, liquid or vapour. Molecules are chosen to fill series, and some have never been made.", "series": ["Loss of X from WCl2X4 as a radical, in the gas", "Loss of NH2 from W(NH2)ₙCl₆₋ₙ as a radical, in the gas"], "method": {"program": "The DFT code, in Gaussian basis sets, with all electrons and scalar relativity (X2C).", "structures": "Shapes, conformers and spins were searched with the learned potential OrbMol-v2. The lowest few of each spin were then relaxed in PBE0-D3(BJ), which also gave the harmonic vibrations. That used x2c-TZVPPall on C and H, and the energies' basis on other atoms.", "energies": "Single points on those structures, each with a search for lower electronic states, in x2c-TZVPPall (quadruple zeta from K on) with added diffuse functions, and with no counterpoise correction. Open shells are unrestricted, and so is a singlet where that lowers it. Each species has the spin that is lowest in ωB97M-V, which is the main method. ωB97M(2) is a double hybrid. Its second-order term can fail badly for a partly filled d shell, above all in the first row.", "CCSD(T)": "On restricted Hartree–Fock orbitals, in x2c-TZVPPall, plus MP2's change on going to x2c-QZVPPall with added diffuse functions. Hf to Hg instead have cc-pwCVTZ-PP and cc-pwCVQZ-PP, with core potentials. The valence is correlated, with any shells just under it, and the rest is frozen. It isn't extrapolated to a complete basis.", "thermal_terms": "An ideal gas at 1 bar, of rigid rotors with PBE0-D3(BJ)'s unscaled harmonic vibrations. The entropy of modes under about 100 cm⁻¹ is damped by Grimme's formula. Only one conformer counts, so entropies and free energies of floppy molecules are rough. All the methods share these terms, and the spin–orbit shift.", "charges_and_bond_orders": "Intrinsic charges and spin populations come from the DFT code's own form of intrinsic atomic orbitals, and bond orders are Wiberg–Mayer indices in similar orbitals.", "spin_orbit_coupling": "Its shift is that of self-consistent two-component PBE0, in a triple-zeta basis with spin–orbit core potentials on heavy atoms. A light degenerate radical has its first-order lowering instead, and a free F, Cl or Br atom has its hydride's shift plus that lowering (an atom's from the DFT code's built-in PBE atom)."}, "check_against_measurements": "This reaction counts as unchecked, as the check had too few cases like it. On 30 measured transition metals' bond enthalpies (nearly all to F, Cl or methyl, and none of them to Zr or Hf), ωB97M-V is off by a mean of 18 kJ/mol (4.8%), and passes the marks that were set beforehand.", "check_of_the_search": "Of 139 random reactions that were searched again, with 2.5 times the effort and other random starts, 0 of 263 species and 2 of 32 saddles came out over 4 kJ/mol lower. The largest fall in a barrier was 41 kJ/mol (13%). The reaction enthalpies moved by a mean of 0.1 kJ/mol (0.04%). That leaves out 1 whose repeat hadn't ended.", "products_less_reactants": {"enthalpy_at_298_K_kJ_per_mol": {"ωB97M-V": 177.8, "PBE0-D3(BJ)": 188.6, "r²SCAN-D4": 201.2, "ωB97M(2)": 204.0, "CCSD(T)": 199.9}, "agreement": "The 5 values agree on its sign. They span 26 kJ/mol, or 15% of ωB97M-V's.", "its_parts_kJ_per_mol": {"ωB97M-V electronic energy": 194.8, "spin–orbit shift": -1.5, "PBE0-D3(BJ) zero-point energy": -21.3, "heating to 298 K": 5.8}, "PBE0-D3(BJ)_entropy_at_298_K_J_per_mol_K": 164, "ωB97M-V_Gibbs_energy_at_1_bar_kJ_per_mol": {"298 K": 129, "500 K": 96, "700 K": 64}, "D3(BJ)_dispersion's_part_of_PBE0's_value_kJ_per_mol": 11.2}, "the_broken_bond_in_PBE0-D3(BJ)": {"ligand": "NH2", "distances_Å": {"W–N": 1.976}, "bond_order": 0.98, "relaxed_force_constant_N_per_m": 311, "ligand's_intrinsic_charge_e": -0.24, "ligand's_Bader_charge_e": -0.42, "electronic_energy_to_part_the_unrelaxed_fragments_kJ_per_mol": 365, "their_relaxation_afterwards_kJ_per_mol": {"the rest": -156, "the ligand": -3}}, "ceilings_on_the_rate": {"method": "A rough ceiling, as no path was searched: the equilibrium constant, times the rate at which the two products would rejoin if every collision of hard spheres 5 Å across did so, and at most kT/h. A barrier to rejoining, a change of spin or the need to line up makes the real rate lower, perhaps by powers of ten. It's the forward rate alone, in the high-pressure limit, so a small molecule at a reactor's pressure can be far slower, and a surface far faster. The rates aren't checked against measurements, and an error of 10 kJ/mol changes one 8-fold at 300 °C. The methods share their entropies, whose error can be tenfold too, and isn't in the spread.", "200 °C": {"log10_of_the_rate_per_s": {"ωB97M-V": -1.1, "PBE0-D3(BJ)": -2.3, "r²SCAN-D4": -3.7, "ωB97M(2)": -4.0, "CCSD(T)": -3.5}, "spread_across_methods_in_powers_of_ten": 2.9, "in_ωB97M-V": {"set_by": "the products' parting", "ΔH_kJ_per_mol": 177, "log10_of_the_prefactor_of_exp(−ΔH/RT)_per_s": 18.5}}, "300 °C": {"log10_of_the_rate_per_s": {"ωB97M-V": 2.3, "PBE0-D3(BJ)": 1.3, "r²SCAN-D4": 0.2, "ωB97M(2)": -0.1, "CCSD(T)": 0.3}, "spread_across_methods_in_powers_of_ten": 2.4, "in_ωB97M-V": {"set_by": "the products' parting", "ΔH_kJ_per_mol": 176, "log10_of_the_prefactor_of_exp(−ΔH/RT)_per_s": 18.4}}, "400 °C": {"log10_of_the_rate_per_s": {"ωB97M-V": 4.6, "PBE0-D3(BJ)": 3.8, "r²SCAN-D4": 2.8, "ωB97M(2)": 2.6, "CCSD(T)": 2.9}, "spread_across_methods_in_powers_of_ten": 2.0, "in_ωB97M-V": {"set_by": "the products' parting", "ΔH_kJ_per_mol": 175, "log10_of_the_prefactor_of_exp(−ΔH/RT)_per_s": 18.3}}}, "species": [{"species": "WCl2(NH2)4", "name": "tetraamidodichlorotungsten", "formula": "H8Cl2N4W", "spin": "singlet", "starts_relaxed": {"by the learned potential": 32, "by DFT, until clearly higher": 4}, "in_PBE0-D3(BJ)": {"bonds_to_the_centre": [{"ligand": "Cl", "count": 1, "distances_Å": {"W–Cl": 2.405}, "bond_order": 0.65, "relaxed_force_constant_N_per_m": 135, "ligand's_intrinsic_charge_e": -0.46}, {"ligand": "Cl", "count": 1, "distances_Å": {"W–Cl": 2.358}, "bond_order": 0.71, "relaxed_force_constant_N_per_m": 169, "ligand's_intrinsic_charge_e": -0.42}, {"ligand": "NH2", "count": 2, "distances_Å": {"W–N": 1.952}, "bond_order": 1.01, "relaxed_force_constant_N_per_m": 373, "ligand's_intrinsic_charge_e": -0.22}, {"ligand": "NH2", "count": 1, "distances_Å": {"W–N": 1.935}, "bond_order": 1.14, "relaxed_force_constant_N_per_m": 393, "ligand's_intrinsic_charge_e": -0.14}, {"ligand": "NH2", "count": 1, "distances_Å": {"W–N": 1.976}, "bond_order": 0.98, "relaxed_force_constant_N_per_m": 311, "ligand's_intrinsic_charge_e": -0.24}], "angles_degrees": {"Cl–W–Cl": [89], "Cl–W–N": [78, 81, 86, 87, 103, 108, 161], "N–W–N": [80, 89, 90, 108, 159]}, "centre's_charge_e": {"intrinsic": 1.65, "Bader": 2.79}, "dipole_moment_D": 5.88, "highest_filled_level_eV": -7.03, "orbital_gap_eV": 4.31, "zero_point_energy_kJ_per_mol": 285.9, "entropy_at_298_K_J_per_mol_K": 434, "strongest_harmonic_infrared_bands_[cm⁻¹,km/mol]": [[552, 172], [564, 100], [672, 109], [1539, 135], [3584, 99]], "atoms_Å": "W 0.000 0.000 0.000; Cl 2.315 -0.403 -0.514; Cl 0.449 2.313 0.073; N -1.832 0.667 -0.111; H -2.058 1.633 -0.280; H -2.646 0.076 -0.057; N -0.658 -1.752 0.488; H -0.859 -2.022 1.439; H -0.915 -2.462 -0.179; N 0.539 -0.038 1.901; H 0.996 -0.823 2.339; H 0.839 0.823 2.335; N -0.091 -0.522 -1.875; H -0.948 -0.505 -2.408; H 0.673 -0.950 -2.375"}}, {"species": "WCl2(NH2)3", "name": "triamidodichlorotungsten", "formula": "H6Cl2N3W", "spin": "doublet", "⟨S²⟩_in_ωB97M-V": 0.755, "starts_relaxed": {"by the learned potential": 32, "by DFT, until clearly higher": 3}, "in_PBE0-D3(BJ)": {"bonds_to_the_centre": [{"ligand": "Cl", "count": 2, "distances_Å": {"W–Cl": 2.337}, "bond_order": 0.75, "relaxed_force_constant_N_per_m": 194, "ligand's_intrinsic_charge_e": -0.43}, {"ligand": "NH2", "count": 1, "distances_Å": {"W–N": 1.899}, "bond_order": 1.2, "relaxed_force_constant_N_per_m": 446, "ligand's_intrinsic_charge_e": -0.15}, {"ligand": "NH2", "count": 2, "distances_Å": {"W–N": 1.933}, "bond_order": 1.07, "relaxed_force_constant_N_per_m": 390, "ligand's_intrinsic_charge_e": -0.24}], "angles_degrees": {"Cl–W–Cl": [158], "Cl–W–N": [85, 86, 101], "N–W–N": [114, 132]}, "centre's_charge_e": {"intrinsic": 1.49, "Bader": 2.46}, "centre's_intrinsic_spin_population": 0.95, "dipole_moment_D": 1.83, "highest_filled_level_eV": -5.95, "orbital_gap_eV": 3.67, "zero_point_energy_kJ_per_mol": 214.2, "entropy_at_298_K_J_per_mol_K": 403, "strongest_harmonic_infrared_bands_[cm⁻¹,km/mol]": [[527, 138], [588, 140], [738, 114], [1549, 115], [3576, 132]], "atoms_Å": "W 0.000 0.000 0.000; Cl 0.356 -2.270 0.424; Cl -1.193 1.992 -0.267; N 1.774 0.592 -0.327; H 2.396 0.934 0.391; H 2.207 0.601 -1.239; N -0.532 0.107 1.855; H -1.106 0.859 2.210; H -0.539 -0.699 2.464; N -0.932 -0.595 -1.586; H -1.603 -0.015 -2.069; H -1.036 -1.574 -1.816"}}, {"species": "NH2", "name": "aminyl radical", "formula": "H2N", "smiles": "[NH2]", "spin": "doublet", "⟨S²⟩_in_ωB97M-V": 0.753}], "run_times": ["search over shapes, conformers and spins, with the learned potential OrbMol-v2, 3 runs (3 to 15 atoms): 13 to 133 s each on 4 vCPUs (AMD EPYC, Intel Xeon).", "PBE0-D3(BJ) relaxations and vibrations, in the DFT code, 2 runs (12 to 15 atoms): 782 to 1,012 s each on 8 vCPUs (AMD EPYC).", "single points in four functionals, with PBE0's charges and bond orders, in the DFT code, 2 runs (12 to 15 atoms): 166 to 190 s each on 8 vCPUs (AMD EPYC).", "PBE0-D3(BJ) relaxations and vibrations, in the DFT code (3 atoms): 11 s on 4 vCPUs (AMD EPYC).", "single points in four functionals, with PBE0's charges and bond orders, in the DFT code (3 atoms): 13 s on 4 vCPUs (AMD EPYC).", "PBE0 single points without and with spin–orbit coupling, in the DFT code (15 atoms): 18 s on 8 vCPUs (AMD EPYC).", "CCSD(T) in a triple-zeta basis, and MP2 in a quadruple-zeta one, in the DFT code (15 atoms): 378 s on 16 vCPUs (AMD EPYC).", "PBE0 single points without and with spin–orbit coupling, in the DFT code, 2 runs (3 to 12 atoms): 6 to 76 s each on 4 vCPUs (AMD EPYC).", "CCSD(T) in a triple-zeta basis, and MP2 in a quadruple-zeta one, in the DFT code, in which at least one calculation stopped for want of memory (12 atoms): 136 s on 16 vCPUs (AMD EPYC).", "CCSD(T) in a triple-zeta basis, and MP2 in a quadruple-zeta one, in the DFT code (12 atoms): 513 s on 32 vCPUs (AMD EPYC).", "CCSD(T) in a triple-zeta basis, and MP2 in a quadruple-zeta one, in the DFT code (3 atoms): 6 s on 4 vCPUs (AMD EPYC).", "PBE0-D3(BJ) single points of the two unrelaxed fragments, in the DFT code (12 atoms): 34 s on 4 vCPUs (AMD EPYC)."]}